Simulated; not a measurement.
{"formula": "PbO2", "space_group": "P4_2/mnm", "property": "Seebeck coefficient against doping and temperature", "of": {"carriers": "holes"}, "method": {"name": "Boltzmann equation at a constant relaxation time, on r²SCAN's bands with spin–orbit coupling", "program": "The DFT code and BoltzTraP2 26.3.1", "known_error": "In our tests on six undoped semimetals at 300 K, it had the wrong sign in four, and missed the measured coefficients by 9 to 177 μV/K. In later tests with the DFT code on ScAs and WSi₂, whose bands overlap by over 1 eV, it had the right signs, and missed their small coefficients by up to 7 μV/K. In our tests on 18 doped crystals with gaps under 1 eV in r²SCAN, it missed 76 measured coefficients by 24 μV/K in the median, and nine in ten by under 100."}, "notes": ["BoltzTraP2 interpolated the bands from 715 k-points that symmetry leaves distinct, and misses further points near the edges by about 1 meV.", "Each mass is that of one parabolic band with as many holes and the same conductivity or Seebeck coefficient. Those are of the holes alone, and count the undoped crystal's own among them.", "The values without an axis are for grains of all orientations side by side.", "While one sign of carrier conducts, the coefficient depends on how the relaxation time changes with energy, and not on its length. The second set of values has scattering in proportion to the density of states, which in doped crystals missed measurements by more, nearly always falling short, and sometimes had the wrong sign. Among undoped semimetals it had the measured sign in CoSi, NbP, NbAs, TaAs and ScAs, but on r²SCAN's bands not in Fe₂VAl.", "Doping only moves the Fermi level in the static crystal's bands, which is crude at 10²¹ per cm³. Phonon drag and polarons are left out, and whether the crystal can be so doped or so heated isn't calculated."], "caution": "Some of these results are doubtful; see the notes after them.", "structure": {"cell": {"a": 4.987, "c": 3.403}, "sites": [["Pb", "2a", 0, 0, 0], ["O", "4f", 0.3073, 0.3073, 0]], "relaxed_in": "r²SCAN", "starting_structure": "a calculated one from the Open Quantum Materials Database"}, "values": {"net_doping_per_cm3": [1e+18, 1e+19, 1e+20, 1e+21], "seebeck_coefficient_microvolt_per_K": {"300 K": [-25, -20, 25, 80], "600 K": [-21, -20, 3, 122], "900 K": [-20, -18, -4, 106]}, "seebeck_coefficient_with_scattering_by_density_of_states_microvolt_per_K": {"300 K": [-165, -169, -182, -52], "600 K": [-98, -100, -124, -196], "900 K": [-66, -68, -81, -157]}, "seebeck_coefficient_by_axis_microvolt_per_K": {"a": {"300 K": [-26, -21, 31, 91], "600 K": [-13, -11, 16, 140], "900 K": [-10, -8, 9, 127]}, "c": {"300 K": [-23, -19, 17, 55], "600 K": [-35, -33, -18, 80], "900 K": [-36, -35, -27, 60]}}, "conductivity_over_relaxation_time_1e18_per_ohm_m_s": {"300 K": [9.3, 9.2, 9.2, 21], "600 K": [15, 15, 15, 22], "900 K": [21, 21, 20, 24]}, "conductivity_over_relaxation_time_by_axis_1e18_per_ohm_m_s": {"a": {"300 K": [8.5, 8.4, 8.3, 22], "600 K": [14, 14, 14, 23], "900 K": [20, 20, 19, 25]}, "c": {"300 K": [11, 11, 11, 20], "600 K": [17, 17, 16, 20], "900 K": [24, 23, 22, 22]}}, "undoped_seebeck_coefficient_microvolt_per_K": {"300 K": -25, "600 K": -22, "900 K": -20}, "undoped_seebeck_coefficient_with_scattering_by_density_of_states_microvolt_per_K": {"300 K": -165, "600 K": -98, "900 K": -66}, "undoped_seebeck_coefficient_by_axis_microvolt_per_K": {"a": {"300 K": -26, "600 K": -14, "900 K": -10}, "c": {"300 K": -23, "600 K": -35, "900 K": -36}}, "undoped_conductivity_over_relaxation_time_1e18_per_ohm_m_s": {"300 K": 9.3, "600 K": 15, "900 K": 21}, "undoped_conductivity_over_relaxation_time_by_axis_1e18_per_ohm_m_s": {"a": {"300 K": 8.5, "600 K": 14, "900 K": 20}, "c": {"300 K": 11, "600 K": 17, "900 K": 24}}, "undoped_carriers_of_each_sign_per_cm3": {"300 K": 5.8e+19, "600 K": 1.1e+20, "900 K": 1.7e+20}, "fermi_level_below_the_valence_band_top_eV": {"300 K": [0.0, 0.01, 0.03, 0.12], "600 K": [-0.05, -0.05, -0.02, 0.09], "900 K": [-0.12, -0.12, -0.09, 0.03]}, "conductivity_mass_in_electron_masses": {"300 K": [0.55, 0.56, 0.63, 1.3], "600 K": [1.1, 1.1, 1.1, 1.5], "900 K": [1.6, 1.6, 1.6, 1.8]}, "seebeck_mass_in_electron_masses": {"300 K": [1.6, 1.6, 1.6, 2.9], "600 K": [2.6, 2.6, 2.7, 3.7], "900 K": [3.7, 3.7, 3.7, 4.2]}, "highest_power_factor_over_relaxation_time_1e10_W_per_m_K2_s": {"300 K": 13, "600 K": 32, "900 K": 27}, "doping_at_that_power_factor_per_cm3": {"300 K": 1e+21, "600 K": 1e+21, "900 K": 1e+21}, "seebeck_coefficient_at_that_power_factor_microvolt_per_K": {"300 K": 80, "600 K": 122, "900 K": 106}, "overlap_of_these_bands_eV": 0.02}, "ground_state": {"method": "r²SCAN", "program": "dft", "energy_above_hull_meV_per_atom": 0, "magnetic_order": "none"}, "notes_on_the_results": {"notes": ["The undoped crystal's own electrons and holes change the coefficient by 10 μV/K or more up to 10²⁰ per cm³ at 300 K, up to 10²¹ at 600 K and up to 10²¹ at 900 K, and the second set's often at heavier doping and lower temperature too. Those values, of which some even have their sign reversed, hang on the overlap, and on giving electrons and holes the same relaxation time. r²SCAN can close a real gap. HSE06 gives these bands a gap of 0.07 eV.", "The bands have an overlap of 0.02 eV, against a gap or overlap of under 0.05 eV without spin–orbit coupling. A narrow gap or an overlap can change much with the method, and these results with it.", "Within 0.3 eV of their top, the valence bands have maxima at a point near k = (0.01, 0.01, 0.08) (2 valleys), at R (one valley, shared by 2 bands, 0.12 eV lower) and at R (one valley, shared by 2 bands, 0.12 eV lower). Here k is in the reciprocal axes of the conventional cell. Valleys with a barrier of under 15 meV between them count as one.", "If the real crystal has a gap, even HSE06 may leave it too narrow or closed, since the structure was relaxed without one, which can move the bonds that set it.", "The undoped values hang on the overlap, and the coefficient above all on the assumption that electrons and holes have the same relaxation time.", "The highest power factor is sought among the dopings of 10¹⁷ to 10²¹ per cm³ that give the coefficient the carriers' own sign, and leave the Fermi level within 0.5 eV of the overlap. At 300, 600 and 900 K it is still rising at one of those limits. At 300 K its coefficient is under 100 μV/K in size, so the carriers' own conduction of heat would leave a poor thermoelectric.", "The remaining notes are on the crystal's structure and ground state.", "The crystal's relaxation began in space group Pnnm with 6 atoms in the primitive cell, and ended within 0.03 Å of the higher symmetry of space group P4_2/mnm.", "The ground state's bands, in r²SCAN, touch or overlap only slightly, and that functional can close a real gap."]}, "run_times": {"this_property": ["r²SCAN+SOC single point with band energies, 4 runs (6 atoms, 588 k-points): from 9 s (bands at 213 k-points) to 10 s (bands at 91 k-points) on 16 vCPUs (AMD EPYC), summing to 37 s.", "BoltzTraP2, band interpolation and Boltzmann transport (6 atoms, 7 bands, 715 irreducible k-points): 35 s on 4 vCPUs (AMD EPYC).", "BoltzTraP2, band interpolation and search for valleys (6 atoms, 7 bands, 715 irreducible k-points): 31 s on 4 vCPUs (AMD EPYC).", "Together these used 14 vCPU-minutes."]}}